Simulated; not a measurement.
{"formula": "CaTiGe2O7", "space_group": "C2", "property": "band gap", "method": {"name": "HSE06, without phonons or spin–orbit coupling, but for the values that name the coupling", "program": "dft"}, "notes": ["HSE06's band edges were sought on its k-mesh, at points where the ground state's bands lie at or near their edges, and where its own levels pointed to a narrower gap. So a place that symmetry doesn't fix is usually taken from those bands, and is only rough.", "Coordinates of k are in the reciprocal axes of the conventional cell."], "values": {"band_gap_eV": 4.95, "gap_type": "indirect", "valence_top_at": "Γ", "conduction_bottom_at": "near k = (0.46, 0, −0.56)", "least_direct_gap_eV": 5.0, "least_direct_gap_at": "Γ", "band_gap_with_spin_orbit_eV": 4.94}, "structure": {"cell": {"a": 6.869, "b": 8.44, "c": 4.776, "beta": 100.44}, "sites": [["Ca", "2a", 0, 0, 0], ["Ti", "2a", 0, 0.5968, 0], ["Ge", "4c", 0.2222, 0.2732, 0.4259], ["O", "2b", 0, 0.1869, 0.5], ["O", "4c", 0.1097, 0.7848, 0.2598], ["O", "4c", 0.1705, 0.4493, 0.2317], ["O", "4c", 0.2182, 0.6253, 0.8014]], "relaxed_in": "r²SCAN", "starting_structure": "a calculated one from the Alexandria database"}, "ground_state": {"method": "r²SCAN", "program": "dft", "energy_above_hull_meV_per_atom": 29, "band_gap_eV": 3.61, "magnetic_order": "none"}, "notes_on_the_results": {"notes": ["The gap with spin–orbit coupling is HSE06's, less the 0.01 eV that the coupling takes from the gap in r²SCAN on this structure."], "on_the_method": {"known_error": "In our tests on 35 oxides of early transition metals to which it gave over 4 eV, HSE06's gap was always wider than the measured one, mostly an edge of absorption, by 1.0 eV on average."}}, "run_times": {"this_property": ["HSE06 single point with band energies (11 atoms, 48 k-points, bands at 5 k-points): 21 s on 16 vCPUs (AMD EPYC).", "r²SCAN+SOC single point with band energies (11 atoms, 75 k-points, with a search for the band edges over many further k-points): 25 s on 16 vCPUs (AMD EPYC).", "Together these used 12 vCPU-minutes.", "Of these, the runs added for a study of the band edges with spin–orbit coupling (methods run: r²SCAN+SOC) used 6.7 vCPU-minutes.", "A calculation may also rest on runs that weren't added for it."]}}